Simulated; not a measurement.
{"defect": "interstitial O", "place": "0.6 Å into the Si from interface 1, the upper (001) face of Si under SiO₂", "stack": "ZrO₂/SiO₂ on Si(001)", "series": ["interstitial O beside site 99 in a stack of HfO₂/SiO₂ on Si(001), and in stacks of the same bonding, by the high-κ layer's share of Zr"], "model": "The clean cell has 289 atoms and is 10.9 × 10.9 Å in the plane. It repeats 16 Å of Si, 6 Å of amorphous SiO₂, 10 Å of amorphous ZrO₂ and 6 Å of amorphous SiO₂, with no vacuum. The cell is a periodic stack of 16 Å of Si(001), at its own r²SCAN lattice in the plane, and 10 Å of amorphous ZrO₂, of about 5.5 g/cm³, with 6 Å of amorphous SiO₂ between them on each side. The channel's two faces have 24 Si–O and 4 Si–H bonds, and 2 Si–Si between their own atoms. The film has just enough oxygen to close every shell. The learned potentials NEP89 and PET-MAD melted the film and cooled it over about 160 ps, with restraints that kept the faces' chosen bonds, the layers and a small dipole, and kept it from crystallising. It was chosen from several such quenches for a clean gap and a weak field in the channel, in r²SCAN, as HfO₂/SiO₂ on Si(001), whose elements were then changed. r²SCAN made and undid 12 defects in it, to let it settle, and relaxed its atoms and its period. A real interface has many local structures, and this is only one model.", "method": "Plane-wave PAW DFT in our DFT code, with waves that fade out about a cutoff of 510 eV and end at 561, the one k-point (¼, ¼, ¼) and 0.01 eV of Gaussian smearing. The meta-GGA r²SCAN and the screened hybrid HSE06 each relaxed all the atoms, at a fixed lattice. The learned potential PET-MAD, which knows no charge, relaxed 74 starts near this site and proposed 10 forms. Rough neutral single points, and then the relaxed states' orbitals, suggested which charges could be stable with the Fermi level between about -1.6 and 2.7 eV on HSE06's scale below. No charge past ±4 was tried, nor past ±2 in a cell that differs from the clean one only by an O atom or an added H. r²SCAN relaxed the likeliest forms, and some that were built by rule, with the charge +1 or 0. In each charge that it held, it also relaxed any new form among the lowest two that another learned potential found from those forms and 32 or more distortions. That search had two rounds, whose starts and forms are counted together, repeats included. The second had more and other distortions, and handed up to twice as many forms to r²SCAN. HSE06 relaxed the lowest of them and further starts, with the charge +1 or 0. Each charge's lowest state was then solved again, in every functional, with a free spin and a search for lower electronic states. A charge counts only if it stays at the defect. Its periodic images are removed by this study's own solution of Komsa and Pasquarello's model, with a Gaussian charge and a fitted dipole between layers of calculated permittivity, lined up at the far atoms. As a check, HSE06 relaxed each state again in a cell of twice the area, without that search. A layer's band edges are calculated apart, in the same functional on a k-mesh, and lined up by the potential at its inner atoms. They are the bulk material's, and lack a thin layer's confinement, though a monolayer's are those of the lone sheet. A crystal's have r²SCAN's shift from spin–orbit coupling, which nothing else has, and a glass's lie in the tails of its bands. No energy has vibrations or temperature.", "known_errors": "Against 10 measured levels of dangling bonds at Si and SiC under SiO₂, HSE06 was 0.58 eV off on average (28% of the gap). That failed our check, as it did no better between like cases than predicting no change. On Si its +1/0 levels were on average 0.31 eV too low (28%), and its 0/−1 levels 0.13 eV too high (12%). On SiC those of a C adatom over a second-layer C, which may not be the measured centre, were 2.01 eV too high (62%). Against 46 measured levels of main-group defects in bulk crystals, placed in the middle of such stacks' channels, HSE06 gave a value for 43, and was 0.13 eV off on average (7% of the gap). That missed our marks, but beat predicting no change between like cases. Against 24 measured levels of transition metals placed likewise, HSE06 was 0.18 eV off on average (13% of the gap). That passed our check. Against 9 measured levels in insulators, which are less surely assigned, HSE06 gave a value for 7, and was 0.54 eV off on average (8% of the insulator's calculated gap), mostly too low. That missed our marks, but beat predicting no change between like cases. Against 36 measured valence offsets at insulators, HSE06 was 0.73 eV off on average (36% of their size), mostly too low. That missed our marks, but beat predicting no change between like cases. HSE06's isotropic hyperfine couplings were a median of 22% from 9 measured ones. That missed our marks, but beat predicting no change between like cases. This stack's HSE06 barrier for holes from Si into amorphous SiO₂, as a mean over its interfaces, is 0.61 eV (14%) under the median of 4 laboratories' measurements. This stack's HSE06 barrier for electrons from the valence edge of Si into amorphous SiO₂, as a mean over its interfaces, is 0.63 eV (15%) under the median of 2 laboratories' measurements. A 4×4 k-mesh moved r²SCAN's formation energies of seven defects by up to 0.03 eV (about 1%) in a stack on Si that is 12 Å wide, and a Si vacancy's by 0.18 eV (about 5%) in one of 11 Å. The search for forms had one round unless the method says two, and it can miss a lower one, above all in a glass. After one round, a harder search put some charge over 0.1 eV lower in r²SCAN in 18 of 70 random defects, by 0.55 eV on average (19% of those formation energies) and up to 1.3. After two, a third round did so in 8 of 50 others, by 0.47 eV on average (23% of those formation energies) and up to 1.0. A state with fewer than two unpaired electrons had our DFT code's light search for lower electronic states, and its standard one lowered none of 180 such states. In 139 defects, VASP's r²SCAN levels on the same structures differed by 0.02 eV on average (0.8% of the first layer's HSE06 gap).", "notes": ["In HSE06's charge 0 the added atom has displaced one of the stack's own, which leaves O107 as the interstitial. ", "A cell of twice the area moves HSE06's energy of charge 0 by +0.15 eV, so the values aren't converged to better than that.", "None of the other charges that were tried gave HSE06 a deep level in that range. This cell can't show a shallow level.", "The defect may have further levels in its own layer's wider gap, since a charge whose orbital lies in the bands of Si can't be kept on it here."], "conventions": "Edges, levels and orbitals count from each functional's own valence edge of Si, where that layer comes nearest to the defect. A formation energy has the Fermi level there, and exchanges atoms with O₂ molecules. Atoms keep their numbers in the clean stack. The near atoms' places count from the defect's centre, with z across the layers. Each is at its periodic image nearest that, so a bond may cross the cell's edge. An IAO charge is an atom's charge in our DFT code's intrinsic atomic orbitals.", "band_edges_eV": {"HSE06": {"Si": {"valence": 0.0, "conduction": 1.13}, "amorphous SiO₂": {"valence": -3.85, "conduction": 3.62}, "amorphous ZrO₂": {"valence": -3.09, "conduction": 1.97}}, "HISS": {"Si": {"valence": 0.0, "conduction": 1.41}, "amorphous SiO₂": {"valence": -4.35, "conduction": 4.19}, "amorphous ZrO₂": {"valence": -3.52, "conduction": 2.34}}, "TASK": {"Si": {"valence": 0.0, "conduction": 1.0}, "amorphous SiO₂": {"valence": -3.63, "conduction": 4.87}, "amorphous ZrO₂": {"valence": -2.83, "conduction": 1.84}}, "r²SCAN": {"Si": {"valence": 0.0, "conduction": 0.76}, "amorphous SiO₂": {"valence": -3.26, "conduction": 3.1}, "amorphous ZrO₂": {"valence": -2.63, "conduction": 1.36}}, "G₀W₀ from HSE06, in the bulk crystal, on HSE06's scale, with no like correction to the defect's levels": {"known_error": "G₀W₀'s edges aren't shown to be better than the hybrids'. It has no vertex terms or vibrations, its gap of Si is 1.41 eV, or 26% over the 1.12 measured at room temperature, and a start from r²SCAN made seven crystals' gaps 6 to 15% narrower.", "Si": {"valence": -0.55, "conduction": 0.86}}}, "lowest held charges as the Fermi level rises through the gap of Si": {"HSE06": ["0"], "HISS": ["0"], "TASK": ["0"], "r²SCAN": ["0"]}, "charge_states": [{"charge": "0", "formation_energy_eV": {"HSE06": -4.45, "HISS": -4.81, "r²SCAN": -4.58}, "in_HSE06": {"net_spin_moment_mu_B": 0, "atoms": [{"atom": "O290", "bonds_angstrom": {"Si175": 1.611, "Si96": 1.618}, "bond_angles_degrees": [152.3], "iao_charge": -0.91}, {"atom": "Si87", "bonds_angstrom": {"O107": 1.651, "Si93": 2.345, "Si78": 2.362, "Si79": 2.376}, "bond_angles_degrees": [96.2, 101.2, 104.9, 108.2, 121.0, 127.2], "iao_charge": 0.56, "iao_charge_in_the_clean_stack": -0.07}, {"atom": "Si96", "bonds_angstrom": {"O107": 1.615, "O99": 1.616, "O290": 1.618, "Si88": 2.349}, "bond_angles_degrees": [107.2, 107.5, 107.5, 107.6, 107.6, 118.9], "iao_charge": 1.48, "iao_charge_in_the_clean_stack": 1.08}, {"atom": "O107", "bonds_angstrom": {"Si96": 1.615, "Si87": 1.651}, "bond_angles_degrees": [135.0], "iao_charge": -0.9, "iao_charge_in_the_clean_stack": -0.9}, {"atom": "Si175", "bonds_angstrom": {"O129": 1.609, "O290": 1.611, "O205": 1.613, "O242": 1.638}, "bond_angles_degrees": [107.4, 108.8, 109.6, 109.7, 110.1, 111.1], "iao_charge": 1.85, "iao_charge_in_the_clean_stack": 1.84}], "new_bonds_angstrom": {"Si87–O107": 1.65, "Si96–O290": 1.62, "Si175–O290": 1.61}, "broken_bonds_angstrom": {"Si87–Si96": 3.02, "O107–Si175": 4.19}, "largest_move_of_a_host_atom_angstrom": {"within 5 Å": 2.4, "beyond": 0.21}, "included_correction_for_periodic_images_eV": 0.0, "near_atoms_angstrom": {"O290": [0.0, 0.0, 0.0], "Si175": [0.92, -0.48, 1.23], "Si96": [-0.62, -0.18, -1.48], "O129": [1.2, -2.05, 1.03], "O99": [-1.93, -1.11, -1.34], "O107": [-1.1, 1.27, -1.99], "O205": [2.32, 0.33, 1.18], "O242": [0.14, -0.22, 2.64], "O100": [2.22, 2.33, -0.51], "Si88": [0.73, -1.11, -3.17], "H102": [2.69, -2.11, -0.94], "Si275": [3.21, 1.46, 0.45], "Si91": [1.92, -2.73, -2.04], "O97": [0.81, -3.81, -1.44], "Si95": [-3.13, -2.13, -1.77], "Si217": [1.6, -3.5, 1.64], "Si87": [-2.16, 1.82, -3.14], "Si93": [-4.01, 2.6, -1.94], "Si78": [-0.71, 3.07, -4.53], "Si79": [-3.36, 0.3, -4.51]}}, "change of HSE06's formation energy in a cell of twice the area, eV": 0.15, "higher_forms_without_the_electronic_search": {"r²SCAN": [{"eV_higher": 0.55, "net_spin_moment_mu_B": 0, "new_bonds_angstrom": {"Si88–O107": 1.65, "Si96–O290": 1.64, "Si175–O290": 1.63}, "broken_bonds_angstrom": {"Si88–Si96": 3.05, "O107–Si175": 3.47}}, {"eV_higher": 1.25, "net_spin_moment_mu_B": 0, "new_bonds_angstrom": {"Si87–O99": 1.67, "Si88–O107": 1.64, "Si95–Si96": 2.44, "Si96–O290": 1.62, "Si175–O290": 1.62}, "broken_bonds_angstrom": {"Si87–Si96": 2.93, "Si88–Si96": 3.09, "Si95–O99": 3.32, "O107–Si175": 3.76}}]}}], "to_add_to_HSE06's_formation_energies_eV": {"with O from amorphous SiO₂ that is in equilibrium with the element Si": 4.29}, "charges_tried_and_not_held": {"HSE06": {"+1": "a hole lay in the stack's own filled states, wholly or in part"}, "r²SCAN": {"+1": "a hole lay in the stack's own filled states, wholly or in part"}}, "agreement_of_the_functionals": {"formation_energies_of_one_sign": "1 of 1"}, "run_times": ["r²SCAN relaxation in our DFT code, 10 runs (289 to 290 atoms): 106 to 549 s each on 16 vCPUs (AMD EPYC, Intel Xeon, Intel Xeon 6975P-C).", "search of the defect's forms with the learned potential PET-MAD, 2 runs (290 atoms): 636 to 738 s each on 16 vCPUs (AMD EPYC, Intel Xeon).", "r²SCAN single point with a search for lower states in our DFT code, 2 runs (289 to 290 atoms): 267 to 379 s each on 16 vCPUs (AMD EPYC).", "r²SCAN rough single points on the proposed forms in our DFT code, 3 runs (290 atoms): 77 to 151 s each on 16 vCPUs (AMD EPYC, Intel Xeon).", "relaxations with a learned potential, and not DFT, 2 runs (290 atoms): 8 to 11 s each on one shared H100.", "HSE06 relaxation in our DFT code, 3 runs (289 to 290 atoms): 528 to 695 s each on 32 vCPUs (AMD EPYC, AMD EPYC 9755).", "HSE06 single point with a search for lower states in our DFT code (289 atoms): 1,065 s on 32 vCPUs (AMD EPYC).", "HSE06 single point with a search for lower states in our DFT code (290 atoms): 59 s on one H100.", "HISS single point with a search for lower states in our DFT code, 2 runs (289 to 290 atoms): 1,199 to 2,472 s each on 32 vCPUs (AMD EPYC, Intel Xeon).", "TASK single point with a search for lower states in our DFT code, 2 runs (289 to 290 atoms): 335 to 371 s each on 16 vCPUs (AMD EPYC).", "HSE06 relaxation in our DFT code, 2 runs (578 to 579 atoms): 58 to 74 s each on one H100."]}